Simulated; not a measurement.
{"formula": "Cs3Sc2CrTe6", "space_group": "C2/m", "property": "magnetic ground state among collinear orders", "method": {"name": "r²SCAN+rVV10", "program": "dft", "known_error": "On insulators without a U in our tests, it told rightly whether a magnet has a net moment or is an antiferromagnet in 124 of 135, missed measured ordered moments by 0.4 μB on average, and gave an order to 9 of 22 that really have none. Its competing phases and elements may have used any of our builds. Put on one zero, their energies agreed within 0.13 meV per atom in nine of ten, but about one magnetic run in fifty ended in another state."}, "notes": ["The moments are spins alone, and a site's is that within a sphere whose radius is about 0.4 of its atom's shortest bond.", "A label such as Te1 counts that element's sites, in the structure's order.", "The values with spin–orbit coupling rest on a further run, with no atom moved and the spins started along c. All the others leave it out.", "Without a U, the gap in r²SCAN+rVV10 of a compound with moments on an open d shell can be several times too narrow.", "With spin–orbit coupling a gap in r²SCAN+rVV10 is usually too narrow, so it needn't be nearer the real one than the gap without."], "caution": "Some of these results are doubtful; see the notes after them.", "values": {"magnetic_order": "ferromagnetic", "kind_of_order_is_decided_in_this_method": false, "net_moment_μB_per_formula_unit": 3.0, "magnetisation_T": 0.085, "site_moments_μB": {"Cr": 3.23, "Te1": -0.05, "Te2": -0.05}, "with_spin_orbit": {"sizes_of_spin_moments_μB": {"Cr": 3.24}, "net_spin_moment_μB_per_formula_unit": 3.01}, "without_it_on_the_same_k_points": {"sizes_of_spin_moments_μB": {"Cr": 3.23}, "net_spin_moment_μB_per_formula_unit": 3.0}, "list_of_orders": [{"order": "spins opposed in none of the Cr–Cr pairs at 7.39 Å and all at 9.08 Å", "energy_meV_per_magnetic_atom": -0.3}, {"order": "parallel spins", "energy_meV_per_magnetic_atom": 0}, {"order": "spins opposed in 2/3 of the Cr–Cr pairs at 7.39 Å and all at 9.08 Å", "energy_meV_per_magnetic_atom": 2.8}, {"order": "spins opposed in 2/3 of the Cr–Cr pairs at 7.39 Å and none at 9.08 Å", "energy_meV_per_magnetic_atom": 2.8}]}, "structure": {"cell": {"a": 7.384, "b": 12.795, "c": 9.081, "beta": 105.75}, "sites": [["Cs", "2a", 0, 0, 0], ["Cs", "4g", 0, 0.3273, 0], ["Sc", "4h", 0, 0.1661, 0.5], ["Cr", "2d", 0, 0.5, 0.5], ["Te", "4i", 0.2399, 0, 0.6793], ["Te", "8j", 0.2187, 0.34, 0.6764]], "relaxed_in": "r²SCAN+rVV10", "starting_structure": "a calculated one from the Alexandria database"}, "ground_state": {"method": "r²SCAN+rVV10", "program": "dft", "energy_above_hull_meV_per_atom": 21}, "notes_on_the_results": {"notes": ["By their coarse meshes of k-points, the list's energies can be several meV off.", "The magnetic order is undecided, since the lowest states are too close to rank with confidence. One of them has opposed spins and no net moment, and the values are for another.", "No state is clearly lower than this one, of those found from six collinear starts. The list's distances and energies, per Cr, are from rougher runs with fewer k-points, on the structure relaxed from parallel spins. With the full k-points, and relaxed only where that promised a gain, the best other state lies 0.2 meV per Cr lower. That is so slight that parallel spins are shown by convention. The gap depends on the order: in r²SCAN+rVV10 and on the same k-points, another state, with opposed spins and no net moment, has a gap that is 0.10 eV wider."]}}